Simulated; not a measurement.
{"formula": "FePd5Au4", "space_group": "P4/mmm", "property": "relaxed structure and formation energy", "method": {"name": "r²SCAN", "program": "dft", "known_error": "On magnetic metals in our tests, it missed measured formation enthalpies by 0.08 eV per atom and volumes by 2% on average. Its competing phases and elements may have used any of our builds. Put on one zero, their energies agreed within 0.13 meV per atom in nine of ten, but about one magnetic run in fifty ended in another state."}, "notes": ["A learned potential took the relaxation's first steps, and DFT finished it. No distortion of lower symmetry was looked for, except any that an order of spins or orbitals brings, so the crystal may be unstable against one.", "The values with spin–orbit coupling rest on a further run, with no atom moved and the spins started along c. All the others leave it out.", "The hull is built from a list of measured and predicted phases of these elements, in the same method. Most of those were relaxed by a learned potential and then loosely by DFT, which in a few left the potential's cell as it was.", "In our tests the cohesive energies of 22 transition metals missed by 0.4 eV per atom on average, and a compound carries its elements' errors in proportion.", "The states at the Fermi level are averaged over about 0.1 eV.", "A label such as Pd1 counts that element's sites, in the structure's order.", "The formation energy is relative to ferromagnetic bcc Fe, fcc Pd (ferromagnetic in r²SCAN, unlike the real metal; the moments lower that metal by about 10 meV per Pd atom) and fcc Au.", "Our list of phases has no other structure of this formula, so none was compared.", "r²SCAN puts the magnetic metals Cr, Fe and Co too low in energy beside many of their compounds, so one that has been made can seem unstable, most of all where that element is among its competing phases. In our tests, the formation energies of CoSb, Co₂P, Zr₂Co, HfCo₂, FeGe, FeSi and Cr₃Si lay about 0.1 to 0.2 eV per atom above measured ones, but those of Pt's alloys with Cr or Fe (CrPt₃, FePt, FePt₃ and Fe₃Pt) lay about as far below.", "r²SCAN can give a metal moments that are too large, or that the real one lacks, and can choose the wrong order."], "caution": "Some of these results are doubtful; see the notes after them.", "values": {"formation_energy_eV_per_atom": -0.122, "energy_above_hull_meV_per_atom": 11, "cohesive_energy_eV_per_atom": 4.01, "band_gap_eV": 0.0, "states_at_fermi_level_per_eV_per_atom": 0.5, "unenhanced_sommerfeld_coefficient_mJ_per_K2_per_mol_of_atoms": 1.17, "density_g_per_cm3": 14.51, "volume_Å3_per_atom": 15.74, "magnetic_order": "antiferromagnetic", "kind_of_order_is_decided_in_this_method": false, "net_moment_μB_per_formula_unit": 0.0, "formation_energy_with_spin_orbit_eV_per_atom": -0.128, "band_gap_with_spin_orbit_eV": 0.0, "states_at_fermi_level_with_spin_orbit_per_eV_per_atom": 0.52, "dimensions_of_bonding": 3, "is_polar": false, "nearest_neighbours_Å": {"Fe–Pd": 2.59, "Pd–Au": 2.82}, "neighbours": {"Fe": "8 Pd at 2.59 Å and 4 Fe at 2.88 Å [distorted cuboctahedron]", "Pd1": "8 Au at 2.82 Å and 4 Pd at 2.88 Å [cuboctahedron]", "Pd2": "4 Fe at 2.59 Å, 4 Au at 2.87 Å and 4 Pd at 2.88 Å", "Pd3": "8 Au (4 at 2.82 and 4 at 2.83 Å) and 4 Pd at 2.88 Å [cuboctahedron]", "Au1": "8 Pd (4 at 2.82 and 4 at 2.87 Å) and 4 Au at 2.88 Å [cuboctahedron]", "Au2": "8 Pd (4 at 2.82 and 4 at 2.83 Å) and 4 Au at 2.88 Å [cuboctahedron]"}, "shortest_distances_of_other_pairs_Å": {"Fe–Au": 3.63}, "lowest_mixture_of_other_formulas": [{"formula": "FePd4Au3", "space_group": "P4/mmm", "share_of_atoms": 0.8, "formation_energy_eV_per_atom": -0.139, "structure_is_by_analogy": true}, {"formula": "PdAu", "space_group": "I4_1/amd", "share_of_atoms": 0.2, "formation_energy_eV_per_atom": -0.111, "structure_is_from": "our own calculations"}], "energy_above_that_mixture_meV_per_atom": 11}, "structure": {"cell": {"a": 2.879, "c": 18.994}, "sites": [["Fe", "1a", 0, 0, 0], ["Pd", "1d", 0.5, 0.5, 0.5], ["Pd", "2h", 0.5, 0.5, 0.0846], ["Pd", "2h", 0.5, 0.5, 0.2938], ["Au", "2g", 0, 0, 0.1912], ["Au", "2g", 0, 0, 0.397]], "relaxed_in": "r²SCAN", "before_relaxation": {"source": "a calculated one from the Alexandria database", "space_group": "P4/mmm", "cell": {"a": 2.844, "c": 19.942}, "sites": [["Fe", "1a", 0, 0, 0], ["Pd", "1d", 0.5, 0.5, 0.5], ["Pd", "2h", 0.5, 0.5, 0.0858], ["Pd", "2h", 0.5, 0.5, 0.2938], ["Au", "2g", 0, 0, 0.1913], ["Au", "2g", 0, 0, 0.397]]}}, "notes_on_the_results": {"notes": ["The magnetic order is undecided, since the lowest states are too close to rank with confidence."]}, "run_times": {"relaxation_and_ground_state": ["The learned potential PET-OMat, first guess at the structure, which DFT may not use (10 atoms): 11 s on 4 vCPUs (AMD EPYC).", "r²SCAN single point, 6 runs (10 atoms): from 14 s (64 k-points, spin-polarised) to 36 s (512 k-points, spin-polarised, light settings) on 4 vCPUs (AMD EPYC), summing to 2.7 min.", "r²SCAN single point, 12 runs (spin-polarised): from 15 s (10 atoms, 784 k-points, light settings) to 2.1 min (40 atoms, 196 k-points, light settings) on 16 vCPUs (AMD EPYC), summing to 9.3 min.", "r²SCAN relaxation (10 atoms, 242 k-points, spin-polarised, 5 steps): 19 s on 16 vCPUs (AMD EPYC).", "r²SCAN single point with band energies (20 atoms, 288 k-points, bands at 110 k-points, spin-polarised): 80 s on 16 vCPUs (AMD EPYC).", "r²SCAN single point with density of states (20 atoms, 98 k-points, 784-point k-mesh for the density of states, spin-polarised): 41 s on 16 vCPUs (AMD EPYC).", "r²SCAN+SOC single point with density of states (20 atoms, 98 k-points, 784-point k-mesh for the density of states): 2.5 min on 16 vCPUs (Intel Xeon).", "Together these used 4.0 vCPU-hours."]}}